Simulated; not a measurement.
{"formula": "C19H13ClO", "space_group": "Pc", "property": "Bader charges", "method": {"name": "r²SCAN+rVV10, with Bader's analysis of the density", "program": "our DFT code", "known_error": "In our tests on over 100 crystals, our DFT code's and VASP's mean charges of an element differed by 0.01 e in the median, and by about 0.3 e at most, in perchlorates, where our DFT code's match a calculation with all the electrons."}, "notes": ["Sites are numbered by element in the order of the structure's list, and are given only where an element's atoms differ by 0.05 e or more.", "A Bader charge is not an oxidation state: in a salt it's usually smaller, and in an alloy it also counts how the atoms share the space.", "Our own script averages the atoms' charges, and gives any maximum of the density on a bond between two like atoms of a non-metal or metalloid to those atoms.", "The remaining notes are on the crystal's structure and ground state.", "In a crystal of molecules, the gap in r²SCAN+rVV10 was typically 35 to 45% narrower than by G₀W₀ in our tests."], "values": {"mean_charges_e": {"C": 0.03, "H": 0.07, "O": -1.2, "Cl": -0.27}, "charges_of_unlike_sites_e": {"C1": -0.05, "C2": -0.02, "C3": -0.04, "C4": -0.04, "C5": -0.02, "C6": -0.02, "C7": -0.05, "C8": -0.05, "C9": 0.01, "C10": 0.02, "C11": -0.03, "C12": 0.02, "C13": 0.01, "C14": -0.03, "C15": -0.05, "C16": -0.05, "C17": 0.99, "C18": -0.04, "C19": -0.04, "H1": 0.07, "H2": 0.05, "H3": 0.06, "H4": 0.05, "H5": 0.04, "H6": 0.07, "H7": 0.06, "H8": 0.13, "H9": 0.08, "H10": 0.07, "H11": 0.06, "H12": 0.08, "H13": 0.08}, "mean_basin_volumes_Å3": {"C": 10.6, "H": 6.4, "O": 16.6, "Cl": 32.5}}, "structure": {"cell": {"a": 11.837, "b": 7.906, "c": 7.394, "beta": 96.25}, "sites": [["C", "2a", 0, 0.0022, 0], ["C", "2a", 0.0212, 0.2855, 0.393], ["C", "2a", 0.0433, 0.4159, 0.8279], ["C", "2a", 0.1158, 0.0076, 0.0673], ["C", "2a", 0.1378, 0.2811, 0.4676], ["C", "2a", 0.1572, 0.421, 0.9037], ["C", "2a", 0.1833, 0.1312, 0.5506], ["C", "2a", 0.2045, 0.4295, 0.4677], ["C", "2a", 0.4667, 0.0911, 0.395], ["C", "2a", 0.5123, 0.0656, 0.9465], ["C", "2a", 0.5326, 0.2341, 0.435], ["C", "2a", 0.6215, 0.0825, 0.0345], ["C", "2a", 0.642, 0.2228, 0.5287], ["C", "2a", 0.6853, 0.0614, 0.5761], ["C", "2a", 0.7071, 0.3759, 0.5697], ["C", "2a", 0.8035, 0.3898, 0.6836], ["C", "2a", 0.8633, 0.447, 0.2052], ["C", "2a", 0.9543, 0.1397, 0.4128], ["C", "2a", 0.9762, 0.4406, 0.3145], ["H", "2a", 0.0102, 0.2974, 0.7712], ["H", "2a", 0.1503, 0.1202, 0.1365], ["H", "2a", 0.2073, 0.3063, 0.9069], ["H", "2a", 0.2719, 0.131, 0.607], ["H", "2a", 0.2929, 0.4236, 0.5255], ["H", "2a", 0.382, 0.1009, 0.3238], ["H", "2a", 0.4989, 0.3577, 0.394], ["H", "2a", 0.6571, 0.2058, 0.0694], ["H", "2a", 0.6749, 0.4902, 0.5], ["H", "2a", 0.7707, 0.0472, 0.6436], ["H", "2a", 0.8376, 0.2826, 0.7627], ["H", "2a", 0.8654, 0.1425, 0.3614], ["H", "2a", 0.9461, 0.1101, 0.0204], ["O", "2a", 0.8228, 0.3191, 0.1276], ["Cl", "2a", 0.4321, 0.248, 0.9004]], "relaxed_in": "r²SCAN+rVV10", "starting_structure": "a measured one from the Crystallography Open Database"}, "ground_state": {"method": "r²SCAN+rVV10", "program": "our DFT code", "energy_above_hull_meV_per_atom": 203, "magnetic_order": "none"}, "notes_on_the_results": {"notes": ["The basins leave out 3% of the cell, where the density is under 0.001 electrons per bohr³.", "The remaining notes are on the crystal's structure and ground state.", "Its volume ends 9% smaller than in the measured structure from which it began. The calculation leaves out thermal and zero-point expansion."]}, "run_times": {"this_property": ["Our DFT code, r²SCAN+rVV10 single point with Bader charges (68 atoms, 60 k-points): 99 s on 16 vCPUs (Intel Xeon)."]}}